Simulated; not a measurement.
{"formula": "Ca3In2Ga2", "space_group": "C2/m", "property": "plasma frequency and Fermi velocity", "method": {"name": "r²SCAN", "program": "The DFT code and BoltzTraP2 26.3.1", "known_error": "In our tests on 28 metals, its plasma frequencies missed the measured ones by 13% in the median and were mostly too high, most of all in the magnets Fe and FeSn, at 1.7 and 2.6 times the measured."}, "notes": ["BoltzTraP2 interpolated the bands from 826 irreducible k-points. The sums over the Fermi surface are at 300 K, without spin–orbit coupling. The plasma frequency is Drude's, unscreened. All electrons are taken to have one mean free path λ, which isn't calculated. Correlations that make electrons heavier are left out."], "values": {"plasma_frequency_eV": 3.32, "rms_fermi_velocity_1e5_m_per_s": 5.79, "resistivity_times_mean_free_path_1e-16_ohm_m2": 27.2, "lowest_plasma_frequency_eV": 1.72, "highest_plasma_frequency_eV": 4.93, "resistivity_times_mean_free_path_along_best_axis_1e-16_ohm_m2": 13.4, "resistivity_times_mean_free_path_along_worst_axis_1e-16_ohm_m2": 82.0}, "structure": {"cell": {"a": 11.784, "b": 4.158, "c": 8.496, "beta": 114.11}, "sites": [["Ca", "2a", 0, 0, 0], ["Ca", "4i", 0.1932, 0, 0.6551], ["In", "4i", 0.4699, 0, 0.6617], ["Ga", "4i", 0.3044, 0, 0.063]], "relaxed_in": "r²SCAN", "starting_structure": "a calculated one from the Alexandria database"}, "ground_state": {"method": "r²SCAN", "program": "dft", "energy_above_hull_meV_per_atom": 28, "magnetic_order": "none"}, "notes_on_the_results": {"notes": ["The plasma frequency is 4.93 eV along b, 2.44 along c and 1.72 normal to the bc plane, with a root mean square of 3.32. On their own k-mesh, these sums have 0.34 states per eV and atom at the Fermi level.", "The resistivity times λ is 13.4 × 10⁻¹⁶ Ω m² along b, 42.6 at 3° from c and 82.0 at 3° from the normal to the bc plane, with a harmonic mean of 27.2."]}, "run_times": {"this_property": ["r²SCAN single point with band energies, 5 runs (7 atoms, 240 k-points): from 9 s (bands at 125 k-points) to 16 s (bands at 826 k-points) on 16 vCPUs (AMD EPYC), summing to 61 s.", "BoltzTraP2, band interpolation and Boltzmann transport, 3 runs (7 atoms, 5 bands): from 4 s (314 irreducible k-points) to 7 s (826 irreducible k-points) on 4 vCPUs (AMD EPYC), summing to 16 s.", "Together these used 17 vCPU-minutes."]}}